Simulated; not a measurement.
{"formula": "CaMg2Sb2", "space_group": "P-3m1", "property": "surface energy and band edges", "of": {"face": "(0 0 0 1)", "termination": "Mg, with Sb at 0.93 Å beneath it as cut"}, "method": {"name": "r²SCAN+rVV10 on a slab, with HSE06 for the band edges that are marked so", "program": "dft", "known_error": "In our tests on ten faces, ionisation energies were on average 0.4 eV off in HSE06 and 0.8 in r²SCAN, and up to 1.1 and 1.7 too low (MgO), and seven faces' affinities 0.3 and 0.4 eV off on average, and up to 0.9 and 1.2; the surface energy is untested."}, "notes": ["The cut breaks 10.7 Mg–Sb (2.90 Å) bonds per nm², besides 16.0 Mg–Mg (3.33 Å) contacts, for the two new faces together.", "The slab is bare and stoichiometric. A learned potential (PET-OMat) chose its cut and starting positions, from which r²SCAN+rVV10 relaxed it, with its middle held. A reconstruction may have been missed.", "The remaining notes are on the crystal's structure and ground state.", "Without spin–orbit coupling, a narrow gap in r²SCAN+rVV10 of a compound of Sb, Te, Hg or Tl can be too wide as well as too narrow.", "With spin–orbit coupling a gap in r²SCAN+rVV10 is usually too narrow, so it needn't be nearer the real one than the gap without."], "values": {"surface_energy_J_per_m2": 0.68, "ionisation_energy_eV": 3.79, "electron_affinity_eV": 2.66, "ionisation_energy_hse06_eV": 3.86, "electron_affinity_hse06_eV": 2.54, "gap_at_face_eV": 1.14, "tensile_surface_stress_averaged_over_directions_N_per_m": 0.2, "outer_atoms_move_out_from_slab_middle_A": {"Mg": -0.23}}, "structure": {"cell": {"a": 4.647, "c": 7.523}, "sites": [["Ca", "1a", 0, 0, 0], ["Mg", "2d", "1/3", "2/3", 0.3687], ["Sb", "2d", "1/3", "2/3", 0.7548]], "relaxed_in": "r²SCAN+rVV10", "starting_structure": "a measured one from the Crystallography Open Database", "slab": {"atoms": 15, "thickness_A": 22.6, "surface_cell": {"a": 4.65, "b": 4.65, "gamma": 120.0}}}, "ground_state": {"method": "r²SCAN+rVV10", "program": "dft", "energy_above_hull_meV_per_atom": 0, "magnetic_order": "none"}, "notes_on_the_results": {"notes": ["The values leave out spin–orbit coupling, which takes the crystal's gap from 1.14 to 0.97 eV, and can move both band edges."]}, "run_times": {"this_property": ["The learned potential PET-OMat, first guess at the structure, which DFT may not use (5 atoms): 7 s on 4 vCPUs (AMD EPYC).", "The learned potential PET-OMat, screening and relaxations of candidate slabs, 3 runs (at most 128 atoms): from 14 s (1 face) to 3.0 min (12 faces) on 16 vCPUs, summing to 4.1 min.", "r²SCAN+rVV10 relaxation in a fixed cell, 7 runs (cell with vacuum): from 6 s (15 atoms, 16 k-points, 2 steps) to 77 s (80 atoms, 4 k-points, 4 steps) on 16 vCPUs (AMD EPYC), summing to 4.3 min.", "r²SCAN+rVV10 relaxation in a fixed cell (10 atoms, 16 k-points, cell with vacuum, 4 steps): 7 s on 4 vCPUs (AMD EPYC).", "r²SCAN+rVV10 single point, 7 runs (cell with vacuum): from 13 s (20 atoms, 15 k-points) to 48 s (80 atoms, 6 k-points) on 16 vCPUs (AMD EPYC), summing to 3.2 min.", "r²SCAN+rVV10 single point, 9 runs: from 4 s (5 atoms, 100 k-points) to 35 s (30 atoms, 6 k-points, cell with vacuum) on 4 vCPUs (AMD EPYC), summing to 95 s.", "r²SCAN+rVV10 single point with band energies, 4 runs (cell with vacuum): from 9 s (15 atoms, 25 k-points, bands at 12 k-points) to 2.0 min (80 atoms, 6 k-points, bands at 12 k-points) on 16 vCPUs (AMD EPYC), summing to 3.9 min.", "r²SCAN+rVV10 single point with band energies, 2 runs (5 atoms, bands at 1 k-point): 3 s (75 k-points) and 4 s (144 k-points) on 4 vCPUs (AMD EPYC).", "HSE06 single point with band energies (5 atoms, 144 k-points, bands at 1 k-point): 21 s on 16 vCPUs (AMD EPYC).", "HSE06 single point, 3 runs (cell with vacuum): from 26 s (10 atoms, 9 k-points) to 17 min (30 atoms, 6 k-points) on 16 vCPUs (AMD EPYC), summing to 22 min.", "HSE06 single point (60 atoms, 4 k-points, cell with vacuum): 2.8 h on 32 vCPUs (AMD EPYC).", "Together these used 100 vCPU-hours.", "These runs were for 4 cuts of its faces together."]}}